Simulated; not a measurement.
{"formula": "Ba2YInSe5", "space_group": "Cmc2_1", "property": "relaxed structure and ground state", "method": {"name": "HSEsol", "program": "dft", "in_general": "The crystal is relaxed with density functional theory in a plane-wave PAW code, using HSEsol, a hybrid of PBEsol with a quarter of exact exchange at short range, with spin. DFT starts from a learned potential's guess (PET-MAD or PET-OMat) where that lies near the starting structure, and from the starting structure too where the guess goes far. A few collinear magnetic orders are tried wherever a moment survives, and the relaxation keeps the starting symmetry unless such an order lowers it. All this is at 0 K, for perfectly ordered crystals, without zero-point energy, spin–orbit coupling, a Hubbard U or long-range dispersion forces. Here r²SCAN relaxes each crystal first and searches its magnetic orders. HSEsol then relaxes it again on a coarser k-mesh, and its energy is corrected to the usual mesh by the change that r²SCAN shows between the two. In HSE06, where we tested it, that leaves an error of about 2 meV per atom in an insulator, and up to 20 in a metal. Where both functionals give a crystal no moments and a gap of over 0.15 eV, and r²SCAN shows that the coarser mesh displaces its structure, that is corrected in the same way.", "caveats": ["HSEsol keeps HSE06's screening length, which HSE06's authors chose partly by its agreement with 13 solids' measured band gaps, and this crystal may have been among them."]}, "structure": {"cell": {"a": 4.237, "b": 18.693, "c": 13.235}, "sites": [["Ba", "4a", 0, 0.1175, 0], ["Ba", "4a", 0, 0.1321, 0.3669], ["Y", "4a", 0, 0.2103, 0.6629], ["In", "4a", 0, 0.4472, 0.2442], ["Se", "4a", 0, 0.0501, 0.6307], ["Se", "4a", 0, 0.291, 0.0229], ["Se", "4a", 0, 0.3126, 0.3117], ["Se", "4a", 0, 0.3565, 0.6807], ["Se", "4a", 0, 0.4952, 0.9152]], "relaxed_in": "HSEsol", "starting_structure": "a measured one from the Crystallography Open Database", "before_relaxation": {"space_group": "Cmc2_1", "cell": {"a": 4.252, "b": 18.74, "c": 13.271}, "sites": [["Ba", "4a", 0, 0.1171, 0], ["Ba", "4a", 0, 0.1325, 0.3682], ["Y", "4a", 0, 0.211, 0.6635], ["In", "4a", 0, 0.4481, 0.2447], ["Se", "4a", 0, 0.0502, 0.6319], ["Se", "4a", 0, 0.291, 0.0235], ["Se", "4a", 0, 0.313, 0.3119], ["Se", "4a", 0, 0.357, 0.6816], ["Se", "4a", 0, 0.4951, 0.9156]]}}, "values": {"volume_Å3_per_atom": 29.12, "density_g_per_cm3": 5.53, "formation_energy_eV_per_atom": -1.879, "band_gap_eV": 2.02, "least_direct_gap_eV": 2.02, "magnetic_order": "none"}, "measured": ["Measured at 153 K: a = 4.252 Å, b = 18.740 Å and c = 13.271 Å (Yin et al., Inorganic Chemistry, 2012; COD 4329518). The relaxed volume is 0.9% smaller. In the measured cell, the relaxed fractional coordinates put every atom within 0.02 Å of its measured place."], "notes_on_the_results": {"notes": ["Relaxed Ba₂YInSe₅: space group Cmc2_1, 18 atoms in the primitive cell, 29.12 Å³ per atom, 5.53 g/cm³", "Neighbours: Ba1 and Ba2 have 8 Se at 3.23 to 3.81 Å. Y has 6 Se at 2.74 to 3.02 Å [YSe₆ octahedron, uneven bonds, angles 84 to 98°]. In has 4 Se (1 at 2.51, 2 at 2.60 and 1 at 2.67 Å) [InSe₄, with angles of 96, 102, 109 and 121°]. Se1 has 2 In at 2.60 Å (109° apart), 1 Y at 3.02 Å and 2 Ba at 3.58 and 3.81 Å. Se2 has 2 Y at 2.82 Å (98° apart) and 3 Ba (1 at 3.26 and 2 at 3.29 Å). Se3 has 1 In at 2.67 Å, 2 Y at 2.92 Å and 3 Ba (1 at 3.45 and 2 at 3.52 Å). Se4 has 1 Y at 2.74 Å and 4 Ba (2 at 3.23 and 2 at 3.26 Å). Se5 has 1 In at 2.51 Å and 4 Ba (2 at 3.25 and 2 at 3.31 Å). The shortest Y–In distance is 3.78 Å.", "Formation energy: −1.879 eV per atom, from bcc Ba (space group Im-3m), hcp Y (space group P6_3/mmc, ferromagnetic in the lowest state that our search found in HSEsol, unlike the real metal), tetragonal In (space group I4/mmm) and trigonal Se (space group P3_121).", "Magnetism: no moments.", "r²SCAN had relaxed the crystal to 30.42 Å³ per atom.", "Band gap (HSEsol): 2.02 eV, direct, at Γ. On this structure r²SCAN's gap is 1.68 eV, and direct."]}, "run_times": {"this_calculation": ["r²SCAN single point, 4 runs (18 atoms): from 15 s (10 k-points) to 58 s (80 k-points) on 4 vCPUs (AMD EPYC), summing to 2.9 min.", "r²SCAN relaxation (18 atoms, 20 k-points, 6 steps): 21 s on 16 vCPUs (AMD EPYC).", "HSEsol relaxation (18 atoms, 10 k-points, 6 steps): 7.2 min on 16 vCPUs (AMD EPYC).", "r²SCAN single point with band energies (18 atoms, 20 k-points, bands at 48 k-points): 18 s on 16 vCPUs (AMD EPYC).", "r²SCAN single point with band energies (18 atoms, 20 k-points, bands at 4 k-points): 17 s on 4 vCPUs (AMD EPYC).", "HSEsol single point (18 atoms, 20 k-points): 2.9 min on 16 vCPUs (AMD EPYC).", "Together these used 3.1 vCPU-hours."]}}